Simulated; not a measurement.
{"formula": "C6H10N4O8S2Zn", "space_group": "P-1", "property": "spin–orbit splittings at the band edges", "method": {"name": "r²SCAN with spin–orbit coupling", "program": "dft", "known_error": "In our tests on 11 semiconductors with no atom heavier than tellurium, r²SCAN's split-off energies were typically 5% under the measured ones (in Carrier and Wei, arXiv:cond-mat/0403409), while its gaps are usually too narrow, and its spin splittings have had only one test against measurement (Sakano et al., arXiv:1205.3005)."}, "notes": ["The bands, and so the gap, were made self-consistent with spin–orbit coupling, with no atom moved.", "The crystal has an inversion, which with time reversal keeps every level twofold, so no band's spins are split.", "Coordinates of k are in the reciprocal axes of the conventional cell.", "The remaining notes are on the crystal's structure and ground state.", "The gap in r²SCAN+rVV10 is typically 20 to 30% too narrow, by our tests."], "values": {"r²SCAN_gap_without_the_coupling_eV": 5.19, "r²SCAN_gap_with_the_coupling_eV": 5.19, "valence_top_at": "near k = (0.46, 0.5, 0.25)", "conduction_bottom_at": "near k = (0.46, 0.25, −0.04)", "valence_spin_splitting_meV": 0, "valence_spin_splitting_coefficient_α_eV_Å": 0, "conduction_spin_splitting_meV": 0, "conduction_spin_splitting_coefficient_α_eV_Å": 0}, "structure": {"cell": {"a": 7.04, "b": 7.286, "c": 7.344, "alpha": 61.26, "beta": 67.01, "gamma": 71.6}, "sites": [["Zn", "1a", 0, 0, 0], ["C", "2i", 0.1872, 0.8226, 0.6466], ["C", "2i", 0.2852, 0.8785, 0.4246], ["C", "2i", 0.3196, 0.085, 0.341], ["O", "2i", 0.0502, 0.3111, 0.8734], ["O", "2i", 0.194, 0.5762, 0.4044], ["O", "2i", 0.2922, 0.8866, 0.0702], ["O", "2i", 0.444, 0.3674, 0.7607], ["N", "2i", 0.1631, 0.9837, 0.6958], ["N", "2i", 0.2461, 0.1402, 0.5082], ["H", "2i", -0.0037, 0.3979, 0.7488], ["H", "2i", 0.1323, 0.6773, 0.7713], ["H", "2i", 0.198, 0.3256, 0.827], ["H", "2i", 0.2405, 0.2861, 0.4995], ["H", "2i", 0.3901, 0.1909, 0.1781], ["S", "2i", 0.338, 0.7318, 0.2756]], "relaxed_in": "r²SCAN+rVV10", "starting_structure": "a measured one from the Crystallography Open Database"}, "ground_state": {"method": "r²SCAN+rVV10", "program": "dft", "energy_above_hull_meV_per_atom": 205, "magnetic_order": "none"}, "notes_on_the_results": {"notes": ["Without the coupling, neither edge is a threefold level that lies clear of the other bands, so no split-off energy is given."]}, "run_times": {"this_property": ["r²SCAN single point, 2 runs (31 atoms): 7 s (36 k-points) and 14 s (150 k-points) on 16 vCPUs (AMD EPYC).", "r²SCAN single point with band energies, 3 runs (31 atoms, 36 k-points): from 7 s (bands at 15 k-points) to 15 s (bands at 156 k-points) on 16 vCPUs (AMD EPYC), summing to 33 s.", "r²SCAN+SOC single point with band energies (31 atoms, 36 k-points, with a search for the band edges over many further k-points): 19 s on 16 vCPUs (AMD EPYC).", "Together these used 19 vCPU-minutes."]}}